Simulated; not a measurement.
{"series": "Gases through graphene with a divacancy whose 4 rim atoms are replaced by N", "what_changes": "the gas", "about": "These values are gathered from the members' own records, and the series may have further members that aren't given here. A pair of members is compared in the methods that have both. The methods disagree on it if two put it in opposite orders, each by more than any stated margin, and it's otherwise too close to tell if one is within that margin. Signs are counted likewise. A percentage is null where the mean size is within the margin. Agreement between methods doesn't show that they're right.", "quantities": [{"quantity": "the highest saddle on the lowest way through that was found, over the free gas and the empty sheet (negative where it's no barrier to a molecule that comes from the gas), in eV", "methods_and_checks": ["Plane-wave PAW DFT in VASP 6.6.1, on a neutral, free-standing sheet. r²SCAN+rVV10 (in TaS₂ and NbS₂, rev-vdW-DF2) relaxed the minima and paths, which the learned potential PET-MAD-S 1.6 proposed, and the other functionals are single points at its structures. Energies are static, with no zero-point terms. This kind missed four of its five marks against measurements, in r²SCAN+rVV10, one of them only for want of two rates. The barriers out of bilayer silica's cage for Ar, Kr and Xe are 1% under, 11% over and 22% over those that we infer from release temperatures on Ru (Zhong et al., Adv. Funct. Mater. 29, 1806583), so their rise from Ar to Xe is 57% too steep. Ten wells on graphene are 19% deeper in all than values scaled from graphite's, and neon's twice as deep. Three wells' heights are within 4%. Of twelve measured limits on rates through perfect sheets, ten are met, and for two we have no rate. We found no measured barrier for a known vacancy, boundary or hole, so those are unchecked. The search can miss a lower path or minimum. Eight random cases were searched again, harder and from another seed: seven gave the same within 2 meV, and one a top 16% higher. In cells 1.8 times as large, three cases on graphene and h-BN had tops and wells within 7%. The other functionals are at the main one's lattice constant, so part of their spread is strain. In graphene and h-BN, RPBE gains about 0.8 eV for each Å by which the sheet's bonds lengthen in all, which can be most of a low barrier, and rev-vdW-DF2 a third of that. On the chalcogenides that turns the relaxations' noise into up to 0.01 eV, or all of helium's well. "], "members": [{"member": "H₂", "note": "There is no barrier to give, as the learned potential found no way on which the gas came through whole and left the sheet's atoms in their places. DFT didn't test that. The search met a minimum in which the gas has broken, 3.17 eV under the free gas in r²SCAN+rVV10, which includes any change in the sheet's own form. The barrier to that wasn't calculated."}, {"member": "He", "r²SCAN+rVV10": 1.68, "HSE06+D3(BJ)": 1.7, "rev-vdW-DF2": 1.66, "RPBE+D3(0)": 1.68}, {"member": "H₂O", "note": "There is no barrier to give, as the learned potential found no way on which the gas came through whole and left the sheet's atoms in their places. DFT didn't test that. The search met a minimum in which the gas has broken, 0.21 eV under the free gas in r²SCAN+rVV10, which includes any change in the sheet's own form. The barrier to that wasn't calculated."}, {"member": "HF", "r²SCAN+rVV10": 3.1, "HSE06+D3(BJ)": 3.6, "rev-vdW-DF2": 2.89, "RPBE+D3(0)": 3.12}, {"member": "Ne", "r²SCAN+rVV10": 3.1, "HSE06+D3(BJ)": 3.35, "rev-vdW-DF2": 3.07, "RPBE+D3(0)": 3.26}, {"member": "N₂", "note": "The gas bonds to the opening on its way, so it may stay there, and block it or react further, instead of passing. On the way one of the gas's own bonds stretches to 1.6 Å, and then forms again. The search met a minimum in which the gas has broken, 4.83 eV over the free gas in r²SCAN+rVV10, which includes any change in the sheet's own form.", "r²SCAN+rVV10": 5.29, "HSE06+D3(BJ)": 5.59, "rev-vdW-DF2": 4.76, "RPBE+D3(0)": 5.4}, {"member": "O₂", "note": "In r²SCAN+rVV10 the path changes its total spin on the way, which the top and any rate assume it does freely. The gas bonds to the opening on its way, so it may stay there, and block it or react further, instead of passing. On the way one of the gas's own bonds stretches to 2.6 Å, and then forms again. The search met a minimum in which the gas has broken, 0.06 eV under the free gas in r²SCAN+rVV10, which includes any change in the sheet's own form.", "r²SCAN+rVV10": 2.54, "HSE06+D3(BJ)": 2.97, "rev-vdW-DF2": 2.25, "RPBE+D3(0)": 2.73}, {"member": "Ar", "r²SCAN+rVV10": 6.51, "HSE06+D3(BJ)": 6.91, "rev-vdW-DF2": 6.01, "RPBE+D3(0)": 6.28}], "agreement": {"margin": 0.05, "all methods": {"on_each_member's_sign": {"agree": 6, "disagree": 0}, "on_each_pair's_order": {"agree": 14, "disagree": 1}}, "HSE06+D3(BJ) against r²SCAN+rVV10": {"on_each_member's_sign": {"agree": 6, "disagree": 0}, "on_each_pair's_order": {"agree": 14, "disagree": 0, "too_close_to_tell": 1}, "mean_difference": 0.317, "mean_absolute_difference_as_percent_of_the_mean_size": 8.6, "mean_absolute_difference_in_changes_between_members_as_percent_of_their_mean_size": 9.4}, "rev-vdW-DF2 against r²SCAN+rVV10": {"on_each_member's_sign": {"agree": 6, "disagree": 0}, "on_each_pair's_order": {"agree": 14, "disagree": 0, "too_close_to_tell": 1}, "mean_difference": -0.263, "mean_absolute_difference_as_percent_of_the_mean_size": 7.1, "mean_absolute_difference_in_changes_between_members_as_percent_of_their_mean_size": 12.5}, "RPBE+D3(0) against r²SCAN+rVV10": {"on_each_member's_sign": {"agree": 6, "disagree": 0}, "on_each_pair's_order": {"agree": 14, "disagree": 0, "too_close_to_tell": 1}, "mean_difference": 0.0417, "mean_absolute_difference_as_percent_of_the_mean_size": 3.2, "mean_absolute_difference_in_changes_between_members_as_percent_of_their_mean_size": 8.2}}}, {"quantity": "the lowest unbonded minimum that was found at the opening before any hump of the way through, from above, over the free gas and the empty sheet (negative where it binds), in eV", "methods_and_checks": ["Plane-wave PAW DFT in VASP 6.6.1, on a neutral, free-standing sheet. r²SCAN+rVV10 (in TaS₂ and NbS₂, rev-vdW-DF2) relaxed the minima and paths, which the learned potential PET-MAD-S 1.6 proposed, and the other functionals are single points at its structures. Energies are static, with no zero-point terms. This kind missed four of its five marks against measurements, in r²SCAN+rVV10, one of them only for want of two rates. The barriers out of bilayer silica's cage for Ar, Kr and Xe are 1% under, 11% over and 22% over those that we infer from release temperatures on Ru (Zhong et al., Adv. Funct. Mater. 29, 1806583), so their rise from Ar to Xe is 57% too steep. Ten wells on graphene are 19% deeper in all than values scaled from graphite's, and neon's twice as deep. Three wells' heights are within 4%. Of twelve measured limits on rates through perfect sheets, ten are met, and for two we have no rate. We found no measured barrier for a known vacancy, boundary or hole, so those are unchecked. The search can miss a lower path or minimum. Eight random cases were searched again, harder and from another seed: seven gave the same within 2 meV, and one a top 16% higher. In cells 1.8 times as large, three cases on graphene and h-BN had tops and wells within 7%. The other functionals are at the main one's lattice constant, so part of their spread is strain. In graphene and h-BN, RPBE gains about 0.8 eV for each Å by which the sheet's bonds lengthen in all, which can be most of a low barrier, and rev-vdW-DF2 a third of that. On the chalcogenides that turns the relaxations' noise into up to 0.01 eV, or all of helium's well. "], "members": [{"member": "H₂", "r²SCAN+rVV10": -0.104, "HSE06+D3(BJ)": -0.108, "rev-vdW-DF2": -0.103, "RPBE+D3(0)": -0.116}, {"member": "He", "r²SCAN+rVV10": -0.019, "HSE06+D3(BJ)": -0.019, "rev-vdW-DF2": -0.03, "RPBE+D3(0)": -0.04}, {"member": "H₂O", "r²SCAN+rVV10": -0.52, "HSE06+D3(BJ)": -0.44, "rev-vdW-DF2": -0.46, "RPBE+D3(0)": -0.45}, {"member": "HF", "r²SCAN+rVV10": -0.7, "HSE06+D3(BJ)": -0.59, "rev-vdW-DF2": -0.66, "RPBE+D3(0)": -0.62}, {"member": "Ne", "r²SCAN+rVV10": -0.075, "HSE06+D3(BJ)": -0.031, "rev-vdW-DF2": -0.049, "RPBE+D3(0)": -0.047}, {"member": "N₂", "r²SCAN+rVV10": -0.174, "HSE06+D3(BJ)": -0.161, "rev-vdW-DF2": -0.16, "RPBE+D3(0)": -0.143}, {"member": "O₂", "r²SCAN+rVV10": -0.161, "HSE06+D3(BJ)": -0.11, "rev-vdW-DF2": -0.144, "RPBE+D3(0)": -0.107}, {"member": "Ar", "r²SCAN+rVV10": -0.131, "HSE06+D3(BJ)": -0.117, "rev-vdW-DF2": -0.117, "RPBE+D3(0)": -0.098}], "agreement": {"margin": 0.02, "all methods": {"on_each_member's_sign": {"agree": 7, "disagree": 0, "too_close_to_tell": 1}, "on_each_pair's_order": {"agree": 23, "disagree": 0, "too_close_to_tell": 5}}, "HSE06+D3(BJ) against r²SCAN+rVV10": {"on_each_member's_sign": {"agree": 7, "disagree": 0, "too_close_to_tell": 1}, "on_each_pair's_order": {"agree": 23, "disagree": 0, "too_close_to_tell": 5}, "mean_difference": 0.0385, "mean_absolute_difference_as_percent_of_the_mean_size": 16.8, "mean_absolute_difference_in_changes_between_members_as_percent_of_their_mean_size": 18.6}, "rev-vdW-DF2 against r²SCAN+rVV10": {"on_each_member's_sign": {"agree": 7, "disagree": 0, "too_close_to_tell": 1}, "on_each_pair's_order": {"agree": 25, "disagree": 0, "too_close_to_tell": 3}, "mean_difference": 0.0201, "mean_absolute_difference_as_percent_of_the_mean_size": 9.7, "mean_absolute_difference_in_changes_between_members_as_percent_of_their_mean_size": 10.1}, "RPBE+D3(0) against r²SCAN+rVV10": {"on_each_member's_sign": {"agree": 7, "disagree": 0, "too_close_to_tell": 1}, "on_each_pair's_order": {"agree": 23, "disagree": 0, "too_close_to_tell": 5}, "mean_difference": 0.0329, "mean_absolute_difference_as_percent_of_the_mean_size": 17.5, "mean_absolute_difference_in_changes_between_members_as_percent_of_their_mean_size": 16.6}}}]}